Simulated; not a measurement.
{"formula": "Ca4Zn2In", "space_group": "R-3m", "property": "Bader charges", "method": {"name": "r²SCAN, with Bader's analysis of the density", "program": "our DFT code", "known_error": "In our tests on over 100 crystals, our DFT code's and VASP's mean charges of an element differed by 0.01 e in the median, and by about 0.3 e at most, in perchlorates, where our DFT code's match a calculation with all the electrons."}, "notes": ["Sites are numbered by element in the order of the structure's list, and are given only where an element's atoms differ by 0.05 e or more.", "A Bader charge is not an oxidation state: in a salt it's usually smaller, and in an alloy it also counts how the atoms share the space.", "Our own script averages the atoms' charges, and gives any maximum of the density on a bond between two like atoms of a non-metal or metalloid to those atoms.", "Electrons between the atoms, as in an electride, count as an atom's unless the density has a maximum there."], "values": {"mean_charges_e": {"Ca": 1.24, "Zn": -1.71, "In": -1.53}, "charges_of_unlike_sites_e": {"Ca1": 1.2, "Ca2": 1.27}, "mean_basin_volumes_Å3": {"Ca": 18.0, "Zn": 44.7, "In": 40.6}}, "structure": {"cell": {"a": 5.233, "c": 25.562}, "sites": [["Ca", "6c", 0, 0, 0.1275], ["Ca", "6c", 0, 0, 0.3796], ["Zn", "6c", 0, 0, 0.2529], ["In", "3a", 0, 0, 0]], "relaxed_in": "r²SCAN", "starting_structure": "a calculated one from the Alexandria database"}, "ground_state": {"method": "r²SCAN", "program": "our DFT code", "energy_above_hull_meV_per_atom": 94, "magnetic_order": "none"}, "run_times": {"this_property": ["Our DFT code, r²SCAN single point with Bader charges (7 atoms, 500 k-points): 16 s on 4 vCPUs (AMD EPYC)."]}}